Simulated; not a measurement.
{"series": "Hf(N(CH3)2)3(Cp)* → Hf(cyclo[CCHCHCHCH])(N(CH3)2)3* + H* (Cp is cyclopentadienyl, C5H5), on the clean faces of conductors", "what_changes": "the face", "about": "These values are gathered from the members' own records, and the series may have further members that aren't given here. A pair of members is compared in the methods that have both. The methods disagree on it if two put it in opposite orders, each by more than any stated margin, and it's otherwise too close to tell if one is within that margin. Signs are counted likewise. A percentage is null where the mean size is within the margin. Agreement between methods doesn't show that they're right.", "quantities": [{"quantity": "the reaction's energy, in eV", "methods_and_checks": ["Plane-wave PAW DFT. rev-vdW-DF2 made the structures and vibrations, from starts that learned potentials proposed, and r²SCAN+rVV10, optB88-vdW and RPBE are single points on those structures. optB88-vdW is close kin to rev-vdW-DF2, so their agreement shows little, and RPBE has no dispersion, so it binds large fragments too weakly. A star marks what is adsorbed. Each fragment is alone in its cell on a clean face, where a film that grows is crowded and rough. Energies are electronic, with no zero-point energy unless they say so. Against 9 binding energies of H, O and small molecules on Ru, Rh and Ir, derived from measurements, the mean absolute error was 0.33 eV (29% of the mean size) in rev-vdW-DF2, 0.49 (43%) in r²SCAN+rVV10, 0.33 (29%) in optB88-vdW and 0.29 (25%) in RPBE. In rev-vdW-DF2, all of them were too strong. RPBE's error is mostly that of NH₃ and two alkanes, which it binds too weakly or not at all. In rev-vdW-DF2, 7 differences between them of over 0.2 eV (0.61 on average) were 25% off, and 100% had the right sign. So rev-vdW-DF2 missed our pass mark (0.2 eV and 25%, with differences under 50% off and 85% right in sign). Trends between faces are barely tested. No measured case had a halogen, a precursor or a large ligand, or was on Mo or a compound. In all 26 whole reactions that were checked against tabulated enthalpies (of metal halides, carbonyls and RuO₄), all four methods put the way from the gaseous precursor to the film too far uphill, by a mean 1.6 to 1.9 eV a molecule (47% to 57% of the mean size). Their spread doesn't show this error, and how it's shared among the steps is unknown."], "members": [{"member": "HfN(100)", "note": "Hf(cyclo[CCHCHCHCH])(N(CH3)2)3* has a ring that lies on the slab, and holds its Hf by only one carbon, so it's well on the way to splitting.", "rev-vdW-DF2": -1.26, "r²SCAN+rVV10": -1.48, "optB88-vdW": -1.4, "RPBE": -1.69}, {"member": "HfSi(210)", "note": "Hf(N(CH3)2)3(Cp)* is taken as it lands from the gas, with no full bond from its Hf to the slab. A form with one may be much lower, and may be the one in which it lands on another face. Hf(cyclo[CCHCHCHCH])(N(CH3)2)3* has a ring that lies on the slab, and holds its Hf by only one carbon, so it's well on the way to splitting.", "rev-vdW-DF2": -1.24, "r²SCAN+rVV10": -1.21, "optB88-vdW": -1.05, "RPBE": -0.39}], "agreement": {"margin": 0.05, "all methods but RPBE": {"on_each_member's_sign": {"agree": 2, "disagree": 0}, "on_each_pair's_order": {"agree": 0, "disagree": 0, "too_close_to_tell": 1}}, "all methods": {"on_each_member's_sign": {"agree": 2, "disagree": 0}, "on_each_pair's_order": {"agree": 0, "disagree": 0, "too_close_to_tell": 1}}, "r²SCAN+rVV10 against rev-vdW-DF2": {"on_each_member's_sign": {"agree": 2, "disagree": 0}, "on_each_pair's_order": {"agree": 0, "disagree": 0, "too_close_to_tell": 1}, "mean_difference": -0.095, "mean_absolute_difference_as_percent_of_the_mean_size": 10.0, "mean_absolute_difference_in_changes_between_members_as_percent_of_their_mean_size": null}, "optB88-vdW against rev-vdW-DF2": {"on_each_member's_sign": {"agree": 2, "disagree": 0}, "on_each_pair's_order": {"agree": 0, "disagree": 0, "too_close_to_tell": 1}, "mean_difference": 0.025, "mean_absolute_difference_as_percent_of_the_mean_size": 13.2, "mean_absolute_difference_in_changes_between_members_as_percent_of_their_mean_size": null}, "RPBE against rev-vdW-DF2": {"on_each_member's_sign": {"agree": 2, "disagree": 0}, "on_each_pair's_order": {"agree": 0, "disagree": 0, "too_close_to_tell": 1}, "mean_difference": 0.21, "mean_absolute_difference_as_percent_of_the_mean_size": 51.2, "mean_absolute_difference_in_changes_between_members_as_percent_of_their_mean_size": null}}}, {"quantity": "the barrier, as the rise from the reactants to the highest of them, the top and the products, in eV", "methods_and_checks": ["Plane-wave PAW DFT. rev-vdW-DF2 made the structures and vibrations, from starts that learned potentials proposed, and r²SCAN+rVV10, optB88-vdW and RPBE are single points on those structures. optB88-vdW is close kin to rev-vdW-DF2, so their agreement shows little, and RPBE has no dispersion, so it binds large fragments too weakly. A star marks what is adsorbed. Each fragment is alone in its cell on a clean face, where a film that grows is crowded and rough. Energies are electronic, with no zero-point energy unless they say so. Against 15 barriers of small molecules on Ru, Rh, Ir and NiAl, derived from measurements (three are those of functionals that match molecular beams, one of them RPBE), the mean absolute error was 0.41 eV (46% of the mean size) in rev-vdW-DF2, 0.50 (55%) in r²SCAN+rVV10, 0.35 (39%) in optB88-vdW and 0.16 (18%) in RPBE. On average rev-vdW-DF2 put the 7 from the gas 0.56 eV (77%) too low, the 5 splittings on the surface 0.29 eV (31%) too low and the 3 recombinations 0.28 eV (22%) too high. In rev-vdW-DF2, 29 differences between them of over 0.2 eV (0.87 on average) were 58% off, and 86% had the right sign. So rev-vdW-DF2 missed our pass mark (0.2 eV and 25%, with differences under 50% off and 85% right in sign). RPBE met it. Trends between faces are barely tested. No measured case had a halogen, a precursor or a large ligand, or was on Mo or a silicide. In all 26 whole reactions that were checked against tabulated enthalpies (of metal halides, carbonyls and RuO₄), all four methods put the way from the gaseous precursor to the film too far uphill, by a mean 1.6 to 1.9 eV a molecule (47% to 57% of the mean size). Their spread doesn't show this error, and how it's shared among the steps is unknown."], "members": [{"member": "HfN(100)", "note": "Hf(cyclo[CCHCHCHCH])(N(CH3)2)3* has a ring that lies on the slab, and holds its Hf by only one carbon, so it's well on the way to splitting.", "rev-vdW-DF2": 0.8, "r²SCAN+rVV10": 0.7, "optB88-vdW": 0.82, "RPBE": 0.61}, {"member": "HfSi(210)", "note": "Hf(N(CH3)2)3(Cp)* is taken as it lands from the gas, with no full bond from its Hf to the slab. A form with one may be much lower, and may be the one in which it lands on another face. Hf(cyclo[CCHCHCHCH])(N(CH3)2)3* has a ring that lies on the slab, and holds its Hf by only one carbon, so it's well on the way to splitting.", "rev-vdW-DF2": 0.72, "r²SCAN+rVV10": 0.78, "optB88-vdW": 0.81, "RPBE": 1.14}], "agreement": {"margin": 0.05, "all methods but RPBE": {"on_each_member's_sign": {"agree": 2, "disagree": 0}, "on_each_pair's_order": {"agree": 0, "disagree": 1}}, "all methods": {"on_each_member's_sign": {"agree": 2, "disagree": 0}, "on_each_pair's_order": {"agree": 0, "disagree": 1}}, "r²SCAN+rVV10 against rev-vdW-DF2": {"on_each_member's_sign": {"agree": 2, "disagree": 0}, "on_each_pair's_order": {"agree": 0, "disagree": 1}, "mean_difference": -0.02, "mean_absolute_difference_as_percent_of_the_mean_size": 10.5, "mean_absolute_difference_in_changes_between_members_as_percent_of_their_mean_size": 200.0}, "optB88-vdW against rev-vdW-DF2": {"on_each_member's_sign": {"agree": 2, "disagree": 0}, "on_each_pair's_order": {"agree": 0, "disagree": 0, "too_close_to_tell": 1}, "mean_difference": 0.055, "mean_absolute_difference_as_percent_of_the_mean_size": 7.2, "mean_absolute_difference_in_changes_between_members_as_percent_of_their_mean_size": 87.5}, "RPBE against rev-vdW-DF2": {"on_each_member's_sign": {"agree": 2, "disagree": 0}, "on_each_pair's_order": {"agree": 0, "disagree": 1}, "mean_difference": 0.115, "mean_absolute_difference_as_percent_of_the_mean_size": 40.1, "mean_absolute_difference_in_changes_between_members_as_percent_of_their_mean_size": 762.5}}}]}